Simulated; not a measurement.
{"formula": "MnSi", "space_group": "P2_13", "property": "relaxed structure and ground state", "method": {"name": "revPBE+D3", "program": "dft", "in_general": "The crystal is relaxed with density functional theory in a plane-wave PAW code, using revPBE+D3, with spin. That is revPBE, a GGA functional, with the D3(BJ) correction for dispersion forces. DFT starts from a learned potential's guess (PET-MAD or PET-OMat) where that lies near the starting structure, and from the starting structure too where the guess goes far. A few collinear magnetic orders are tried wherever a moment survives, and the relaxation keeps the starting symmetry unless such an order lowers it. All this is at 0 K, for perfectly ordered crystals, without zero-point energy, spin–orbit coupling or a Hubbard U."}, "structure": {"cell": {"a": 4.449}, "sites": [["Mn", "4a", 0.1121, 0.1121, 0.1121], ["Si", "4a", 0.4042, 0.4042, 0.4042]], "relaxed_in": "revPBE+D3", "starting_structure": "a measured one from the Crystallography Open Database", "before_relaxation": {"space_group": "P2_13", "cell": {"a": 4.556}, "sites": [["Mn", "4a", 0.1119, 0.1119, 0.1119], ["Si", "4a", 0.4038, 0.4038, 0.4038]]}}, "values": {"volume_Å3_per_atom": 11.01, "density_g_per_cm3": 6.26, "formation_energy_eV_per_atom": -0.669, "band_gap_eV": 0.0, "magnetic_order": "ferromagnetic", "net_spin_moment_μB_per_formula_unit": 0.95, "largest_atomic_spin_moment_μB": 0.94}, "measured": ["Measured at an unlisted temperature: a = 4.556 Å (Jørgensen and Rasmussen, Powder Diffraction, 1991; COD 9013972). The relaxed volume is 6.9% smaller. In the measured cell, the relaxed fractional coordinates put every atom within 0.01 Å of its measured place."], "notes_on_the_results": {"notes": ["Relaxed MnSi: space group P2_13, 8 atoms in the primitive cell, 11.01 Å³ per atom, 6.26 g/cm³", "Neighbours: Mn has 7 Si (1 at 2.25, 3 at 2.34 and 3 at 2.48 Å) and 6 Mn at 2.73 Å. Si has 7 Mn (1 at 2.25, 3 at 2.34 and 3 at 2.48 Å). The shortest Si–Si distance is 2.75 Å.", "Formation energy: −0.669 eV per atom, from antiferromagnetic γ-Mn (space group I4/mmm, not its usual form) and Si (space group Fd-3m).", "Magnetism: ferromagnetic, with a net moment of 0.95 μB per formula unit (μ₀M = 0.500 T). The moments within atomic spheres, whose radii are about 0.4 of each atom's shortest bond and so grow with it, are Mn 0.94, Si −0.03 μB.", "This is the lowest state found from 14 collinear starts. On the structure relaxed from parallel spins, rougher runs with fewer k-points give the states these energies in meV per Mn, by the share of Mn–Mn pairs that are opposed: parallel, 0; 1/3 at 2.73 Å, 2/3 at 4.04 Å and 2/3 at 4.29 Å, +25; 1/3 at 2.73 Å, 1/3 at 4.04 Å and 2/3 at 4.29 Å (0.4 to 1.0 μB on Mn), +28; 1/3 at 2.73 Å, 2/3 at 4.04 Å and 1/3 at 4.29 Å (0.5 to 0.9 μB on Mn), +28. With each relaxed and with the full k-points, the best other state lies 24 meV per Mn higher. The list leaves out further states, from +30 up.", "Band gap (revPBE+D3): none, so it is a metal. The density of states at the Fermi level, averaged over about 0.1 eV, is 0.62 per eV per atom. Its spin polarisation is 40%, in favour of the minority spin. It isn't a half-metal: the majority spin has a gap of 0.29 eV, but the Fermi level lies 0.05 eV below it."]}, "run_times": {"this_calculation": ["revPBE+D3 single point, 9 runs: from 2 s (8 atoms, 432 k-points, light settings) to 94 s (8 atoms, 432 k-points, spin-polarised, light settings) on 4 vCPUs (AMD EPYC), summing to 4.0 min.", "revPBE+D3 single point, 13 runs (16 atoms, spin-polarised): from 12 s to 1.7 min (both of those: 216 k-points, light settings) on 16 vCPUs, summing to 6.7 min.", "revPBE+D3 relaxation, 2 runs (8 atoms, 432 k-points, spin-polarised): 26 s (5 steps) and 88 s (6 steps) on 4 vCPUs (AMD EPYC).", "revPBE+D3 relaxation, 3 runs (16 atoms, spin-polarised, 5 steps): from 59 s to 2.0 min (both of those: 216 k-points) on 16 vCPUs, summing to 4.1 min.", "revPBE+D3 single point with band energies, 2 runs (8 atoms, 1,024 k-points, spin-polarised): 20 s (bands at 46 k-points) and 34 s (bands at 162 k-points) on 4 vCPUs (AMD EPYC).", "s-dftd3, D3 dispersion energies at several volumes (8 atoms): 1 s on 4 vCPUs (Intel Xeon).", "Together these used 3.3 vCPU-hours."]}}